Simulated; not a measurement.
{"formula": "Nb2Co2GaBi", "space_group": "I-42d", "property": "phonon spectrum", "method": {"name": "harmonic phonons by finite displacements in r²SCAN", "program": "The DFT code for the forces and phonopy 4.13 for the interpolation, with our own scripts for the force constants and sums", "known_error": "In our tests of r²SCAN on insulators without moments, the highest optical frequency at Γ, without any longitudinal shift, was typically 1.3% from the measured one (91 crystals) and the entropy at 298 K 1.2% (62), with nine in ten within about 6 and 4%, but one soft polar mode was 30% too low."}, "notes": ["The force constants are from frozen waves at 4 distinct wavevectors, on a superlattice that is at least 11 Å across.", "The LO–TO splitting is from Born charges and ε∞ found by perturbation theory with r²SCAN.", "The optical frequencies at Γ are without the shift of the longitudinal modes.", "The sums over the modes are given whether or not the crystal survives to each temperature, and leave out anharmonicity and thermal expansion.", "An instability between the calculated wavevectors could be missed, as could a weak one to a uniform strain.", "The Debye temperature is that of a Debye spectrum with the same mean frequency, and can lie far from the usual one, which rests on the sound waves.", "The dispersion's lines are in the reciprocal axes of the conventional cell, and run from Γ up to the wave that doubles the primitive cell. A point with * is interpolated, which is least sure for the lowest branches, and can make a real mode imaginary. At ζ = 0 the longitudinal modes have their shift for that direction.", "Wavevectors q are in the reciprocal axes of the conventional cell.", "The vibrations are calculated without spin–orbit coupling, which can shift them with such heavy atoms.", "The remaining notes are on the crystal's structure and ground state.", "r²SCAN puts the magnetic metals Cr, Fe and Co too low in energy beside many of their compounds, so one that has been made can seem unstable, most of all where that element is among its competing phases.", "In an intermetallic compound, boride, carbide or silicide of a transition metal, the gap in r²SCAN can be too wide as well as too narrow."], "values": {"has_imaginary_modes": false, "highest_frequency_cm-1": 317, "optical_frequencies_at_gamma_cm-1": [86, 86, 91, 101, 101, 126, 126, 139, 165, 188, 188, 189, 198, 200, 200, 206, 206, 219, 226, 226, 234, 234, 236, 238, 241, 243, 255, 255, 265, 265, 272, 277, 288], "highest_longitudinal_frequency_at_gamma_cm-1": 317, "frequencies_at_zone_boundary_cm-1": {"q = (0, 0, 1)": [66, 66, 66, 66, 96, 96, 106, 106, 111, 111, 148, 148, 171, 171, 195, 195, 206, 206, 209, 209, 210, 210, 227, 227, 230, 230, 247, 247, 254, 254, 259, 259, 282, 282, 309, 309], "q = (1/2, 0, 1/2)": [74, 78, 84, 91, 98, 113, 119, 128, 129, 144, 153, 156, 160, 164, 187, 190, 195, 200, 203, 208, 214, 217, 223, 226, 230, 234, 244, 244, 250, 254, 257, 259, 271, 281, 292, 308], "q = (1/2, 1/2, 0)": [88, 88, 114, 114, 117, 117, 134, 134, 151, 151, 161, 161, 169, 169, 174, 174, 185, 185, 193, 193, 214, 214, 227, 227, 232, 232, 248, 248, 249, 249, 258, 258, 278, 278, 289, 289]}, "dispersion_cm-1": {"(ζ, 0, 0)": {"ζ = 0": [0, 0, 0, 86, 86, 91, 101, 101, 126, 126, 139, 165, 188, 189, 190, 198, 200, 200, 207, 207, 219, 226, 227, 234, 236, 238, 238, 241, 243, 255, 255, 265, 272, 277, 288, 317], "ζ = 1/2*": [68, 71, 84, 93, 98, 116, 117, 125, 139, 144, 149, 158, 167, 169, 180, 183, 194, 198, 199, 209, 214, 217, 225, 231, 231, 234, 236, 246, 250, 255, 258, 259, 274, 281, 288, 310], "ζ = 1": [66, 66, 66, 66, 96, 96, 106, 106, 111, 111, 148, 148, 171, 171, 195, 195, 206, 206, 209, 209, 210, 210, 227, 227, 230, 230, 247, 247, 254, 254, 259, 259, 282, 282, 309, 309]}, "(ζ, ζ, 0)": {"ζ = 0": [0, 0, 0, 86, 86, 91, 101, 101, 126, 126, 139, 165, 188, 189, 190, 198, 200, 200, 207, 207, 219, 226, 227, 234, 236, 238, 238, 241, 243, 255, 255, 265, 272, 277, 288, 317], "ζ = 1/4*": [54, 63, 91, 99, 104, 107, 115, 116, 133, 140, 141, 153, 177, 181, 187, 190, 195, 195, 205, 208, 210, 221, 224, 226, 231, 238, 239, 245, 251, 252, 256, 264, 276, 278, 279, 309], "ζ = 1/2": [88, 88, 114, 114, 117, 117, 134, 134, 151, 151, 161, 161, 169, 169, 174, 174, 185, 185, 193, 193, 214, 214, 227, 227, 232, 232, 248, 248, 249, 249, 258, 258, 278, 278, 289, 289]}, "(0, 0, ζ)": {"ζ = 0": [0, 0, 0, 86, 86, 91, 101, 101, 126, 126, 139, 165, 188, 188, 189, 198, 200, 200, 207, 207, 220, 226, 226, 234, 234, 236, 238, 243, 255, 255, 261, 265, 265, 272, 288, 314], "ζ = 1/2*": [38, 38, 77, 81, 81, 98, 103, 103, 120, 120, 120, 150, 192, 192, 194, 194, 202, 202, 209, 209, 216, 218, 226, 226, 232, 232, 238, 244, 254, 254, 263, 263, 272, 279, 299, 313], "ζ = 1": [66, 66, 66, 66, 96, 96, 106, 106, 111, 111, 148, 148, 171, 171, 195, 195, 206, 206, 209, 209, 210, 210, 227, 227, 230, 230, 247, 247, 254, 254, 259, 259, 282, 282, 309, 309]}}, "density_of_states": {"bin_width_cm-1": 20, "percent_of_modes": [0, 0, 1, 3, 8, 8, 7, 6, 5, 13, 10, 12, 14, 5, 5, 3]}, "mean_frequency_cm-1": 191, "mean_frequency_by_element_cm-1": {"Nb": 188, "Co": 232, "Ga": 180, "Bi": 125}, "debye_temperature_of_the_mean_frequency_K": 366, "widest_gap_cm-1": 0, "zero_point_energy_meV_per_atom": 35.5, "vibrational_free_energy_meV_per_atom": {"50 K": 35, "100 K": 33, "200 K": 17, "298 K": -9, "600 K": -131, "1000 K": -352}, "vibrational_entropy_J_per_K_mol_atoms": {"50 K": 2.1, "100 K": 8.5, "200 K": 20.9, "298 K": 29.8, "600 K": 46.5, "1000 K": 59.1}, "isochoric_heat_capacity_J_per_K_mol_atoms": {"50 K": 5.1, "100 K": 14.0, "200 K": 21.1, "298 K": 23.1, "600 K": 24.5, "1000 K": 24.8}, "isochoric_specific_heat_at_298_K_J_per_g_K": 0.238, "mean_on_site_force_constant_N_per_m": {"Nb": 211, "Co": 197, "Ga": 143, "Bi": 231}, "rms_displacement_along_one_axis_at_298_K_Å": {"Nb": 0.061, "Co": 0.062, "Ga": 0.07, "Bi": 0.061}, "rms_displacement_along_one_axis_at_0_K_Å": {"Nb": 0.033, "Co": 0.037, "Ga": 0.039, "Bi": 0.028}, "rms_displacement_by_axis_at_298_K_Å": {"Nb": {"c": 0.06, "perpendicular to c": 0.061}, "Co": {"c": 0.063, "perpendicular to c": 0.062}, "Ga": {"c": 0.066, "perpendicular to c": 0.071}, "Bi": {"c": 0.063, "perpendicular to c": 0.059}}}, "structure": {"cell": {"a": 5.888, "c": 11.726}, "sites": [["Nb", "8c", 0, 0, 0.2403], ["Co", "8d", 0.2376, 0.25, 0.125], ["Ga", "4a", 0, 0, 0], ["Bi", "4b", 0, 0, 0.5]], "relaxed_in": "r²SCAN", "starting_structure": "a calculated one from the Open Quantum Materials Database"}, "ground_state": {"method": "r²SCAN", "program": "dft", "energy_above_hull_meV_per_atom": 74, "magnetic_order": "none"}, "notes_on_the_results": {"notes": ["The zone's boundary is listed only where a wave doubles the cell. The softest mode there has 54% of its kinetic energy on Bi, 25% on Nb and 14% on Co, and moves the atoms mostly perpendicular to c. Bi moves furthest.", "The spectrum has no gap wider than 6 cm⁻¹."]}, "run_times": {"this_property": ["r²SCAN single point, 13 runs (12 atoms, 128 k-points): 20 to 86 s each on 4 vCPUs, summing to 13 min.", "r²SCAN single point, 33 runs (24 atoms, 64 k-points): 25 to 81 s each on 16 vCPUs, summing to 20 min.", "r²SCAN DFPT permittivity and Born charges with their ground state (12 atoms, 147 k-points, further k-points of its own for the field's response): 30 s on 16 vCPUs (AMD EPYC).", "phonopy, phonon spectrum and thermal properties from given force constants (12 atoms): 6 s on 4 vCPUs (Intel Xeon).", "phonopy, phonon density of states from given force constants (12 atoms): 4 s on 4 vCPUs (Intel Xeon).", "phonopy, phonon dispersion from given force constants (12 atoms): 2 s on 4 vCPUs (Intel Xeon).", "Together these used 6.3 vCPU-hours."]}}